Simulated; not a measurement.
{"formula": "RbTbSe2", "space_group": "R-3m", "property": "relaxed structure and ground state", "method": {"name": "r²SCANh", "program": "our DFT code", "in_general": "The crystal is relaxed with density functional theory in our DFT code, a plane-wave PAW code, using r²SCANh, a hybrid of r²SCAN with a tenth of exact exchange, with spin. DFT starts from a learned potential's guess (PET-MAD or PET-OMat) where that lies near the starting structure, and from the starting structure too where the guess goes far. A few collinear magnetic orders are tried wherever a moment survives, and the relaxation keeps the starting symmetry unless such an order lowers it. All this is at 0 K, for perfectly ordered crystals, without zero-point energy, spin–orbit coupling, a Hubbard U or long-range dispersion forces. Here r²SCAN relaxes each crystal first and searches its magnetic orders. r²SCANh then relaxes it again on a coarser k-mesh, and its energy is corrected to the usual mesh by the change that r²SCAN shows between the two. That leaves an error of about 2 meV per atom in an insulator, and up to 20 in a metal. Where both functionals give a crystal no moments and a gap of over 0.15 eV, and r²SCAN shows that the coarser mesh displaces its structure, that is corrected in the same way.", "caveats": ["Holding 4f in the core can leave false steps in formation energy against La and Lu, which keep it in the valence. We haven't measured them in r²SCANh. A frozen 4f shell overstates the lanthanides' contraction. In our r²SCAN tests against measured cells, insulators' volumes were typically 2% too large with Pr or Nd and 1 to 2% too small with Dy to Tm, against 0.5% too large with Y, La or Lu.", "Our PAW files hold the 4f electrons of Tb in the core, as those of a trivalent ion, so its 4f moments and levels are left out unless a method treats that shell by name."]}, "notes": ["Tb is calculated as trivalent, with its 4f electrons held in the core, so their moment and levels are left out. Its PAW file is pslibrary's, regenerated by Quantum ESPRESSO 7.5's atomic code with an added f projector that was set by agreement with VASP.", "Holding 4f in the core can leave false steps in formation energy against La and Lu, which keep it in the valence. We haven't measured them in r²SCANh. A frozen 4f shell overstates the lanthanides' contraction. In our r²SCAN tests against measured cells, insulators' volumes were typically 2% too large with Pr or Nd and 1 to 2% too small with Dy to Tm, against 0.5% too large with Y, La or Lu."], "values": {"volume_Å3_per_atom": 30.8, "density_g_per_cm3": 5.42, "formation_energy_eV_per_atom": -2.078, "band_gap_eV": 2.83, "least_direct_gap_eV": 3.61, "magnetic_order_without_4f_moments": "none"}, "structure": {"cell": {"a": 4.232, "c": 23.834}, "sites": [["Rb", "3a", 0, 0, 0], ["Tb", "3b", 0, 0, 0.5], ["Se", "6c", 0, 0, 0.2321]], "relaxed_in": "r²SCANh", "starting_structure": "a measured one from the Crystallography Open Database", "before_relaxation": {"space_group": "R-3m", "cell": {"a": 4.22, "c": 23.631}, "sites": [["Rb", "3a", 0, 0, 0], ["Tb", "3b", 0, 0, 0.5], ["Se", "6c", 0, 0, 0.2327]]}}, "measured": ["Measured at 153 K: a = 4.220 Å and c = 23.631 Å (Deng et al., Inorganic Chemistry, 2002; COD 4318775). The relaxed volume is 1.4% larger. In the measured cell, the relaxed fractional coordinates put every atom within 0.02 Å of its measured place."], "notes_on_the_results": {"notes": ["Relaxed RbTbSe₂: space group R-3m, 4 atoms in the primitive cell, 30.80 Å³ per atom, 5.42 g/cm³", "Neighbours: Rb has 6 Se at 3.43 Å [RbSe₆ octahedron, angles 76 to 104°]. Tb has 6 Se at 2.90 Å [TbSe₆ octahedron, angles 86 to 94°]. Se has 3 Tb at 2.90 Å and 3 Rb at 3.43 Å.", "Formation energy: −2.078 eV per atom, from bcc Rb (space group Im-3m), hcp Tb (space group P6_3/mmc, with weak ferromagnetic 5d moments in r²SCANh) and trigonal Se (space group P3_121).", "Magnetism: no moments. Tb's 4f moment is left out, since its 4f electrons are held in the core.", "r²SCAN had relaxed the crystal to 30.86 Å³ per atom.", "Band gap (r²SCANh): 2.83 eV, indirect, from Γ to the zone-boundary point k = (0, 0.5, 1). The least direct gap is 3.61 eV, at the zone-boundary point k = (0, 0.5, 1). On this structure r²SCAN's gap is 2.30 eV, and its least direct gap is 3.03 eV. Here k is in the reciprocal axes of the conventional cell."]}, "run_times": {"this_calculation": ["Our DFT code, r²SCAN single point, 4 runs (4 atoms): from 6 s (49 k-points) to 9 s (392 k-points) on 4 vCPUs (AMD EPYC), summing to 29 s.", "Our DFT code, r²SCAN relaxation (4 atoms, 100 k-points, 5 steps): 10 s on 4 vCPUs (AMD EPYC).", "Our DFT code, r²SCANh relaxation (4 atoms, 49 k-points, 4 steps): 50 s on 16 vCPUs (Intel Xeon).", "Our DFT code, r²SCAN single point with band energies, 2 runs (4 atoms, 100 k-points): 5 s (bands at 8 k-points) and 7 s (bands at 50 k-points) on 4 vCPUs (AMD EPYC).", "Our DFT code, r²SCANh single point (4 atoms, 100 k-points): 17 s on 16 vCPUs (Intel Xeon).", "Together these used 21 vCPU-minutes."]}}